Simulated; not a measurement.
{"formula": "Sr4BiSbBr2", "space_group": "P2/m", "property": "refractive index and optical absorption", "method": {"name": "r²SCAN+rVV10 by independent particles, moved to HSE06's gap, without excitons, local fields, phonons or spin–orbit coupling", "program": "dft", "known_error": "In our tests on 54 crystals with direct gaps over 1.2 eV, it missed the refractive index measured below the gap by 3% on average, while Abbe numbers were about a quarter too high, and absorption near the edge was often only half the measured."}, "notes": ["If p, d or f levels of Bi and Sb form a band edge, spin–orbit coupling mixes them, which can brighten a weak or forbidden transition, though not one that parity forbids, and can shrink the spread between polarisations.", "The onsets share the error of HSE06's gap. In our tests on 56 compounds of Tl, Pb or Bi, HSE06 without spin–orbit coupling missed the measured gap by 0.5 eV on average, and was usually too wide.", "The remaining notes are on the crystal's structure and ground state.", "The ground state's two gaps alone don't show whether spin–orbit coupling has inverted the bands.", "Without spin–orbit coupling, the gap in r²SCAN+rVV10 of a compound of Pb, Bi or Po can be far wider than the real one, as it is in PbTe and Bi₂Te₃.", "With spin–orbit coupling a gap in r²SCAN+rVV10 is usually too narrow, unless the bands are inverted, so it needn't be nearer the real one than the gap without."], "caution": "Some of these results are doubtful; see the notes after them.", "values": {"refractive_index_at_long_wavelengths": 2.52, "electronic_permittivity": 6.37, "refractive_index_at_589_nm": 3.04, "refractive_index_at_589_nm_by_polarisation": {"along b": 2.99, "along c": 3.0, "perpendicular to the bc plane": 3.14}, "birefringence_at_long_wavelengths": 0.035, "birefringence_at_589_nm": 0.153, "abbe_number": null, "onset_of_direct_absorption_at_1_per_μm_eV": 1.43, "onset_above_band_gap_eV": 0.09, "onset_of_direct_absorption_at_10_per_μm_eV": 2.09, "direct_absorption_at_589_nm_per_μm": 11, "efficiency_of_an_ideal_solar_cell_0.5_μm_thick_by_direct_absorption_percent": 29.4}, "structure": {"cell": {"a": 7.806, "b": 4.809, "c": 8.331, "beta": 110.84}, "sites": [["Sr", "2m", 0.2309, 0, 0.7414], ["Sr", "2n", 0.2318, 0.5, 0.2463], ["Bi", "1a", 0, 0, 0], ["Sb", "1f", 0, 0.5, 0.5], ["Br", "1e", 0.5, 0.5, 0], ["Br", "1g", 0.5, 0, 0.5]], "relaxed_in": "r²SCAN+rVV10", "starting_structure": "a calculated one from the Alexandria database"}, "ground_state": {"method": "r²SCAN+rVV10", "program": "dft", "energy_above_hull_meV_per_atom": 59, "magnetic_order": "none"}, "notes_on_the_results": {"notes": ["Every transition is moved up by 0.24 eV, which makes the least direct gap 1.34 eV, as in HSE06. That is also its band gap.", "The transition across r²SCAN+rVV10's least direct gap, at Γ, is weak: its Kane energy 2|p|²/m is 0.92 eV, as a mean over polarisations. The first transition at that point whose mean Kane energy is 1 eV or more lies 0.98 eV higher.", "Some polarisation reaches 1 per μm at 1.37 eV, and at 1.99 eV all of them do, a spread of 0.62 eV. The first polarisation lies along b and the last perpendicular to the bc plane, 90° apart.", "Up to 8 eV, the mean ε₂, smoothed by 0.1 eV, has 5 peaks, of which the lowest in energy and the most prominent are 4.0 at 2.3 eV, 6.5 at 3.2 eV, 6.8 at 3.7 eV and 6.7 at 5.4 eV.", "Light of 589 nm lies above the direct gap, so the index there is the real part of a complex one, which we haven't tested and which can change fast with the wavelength. The mean index doesn't rise from 656 nm to 486, where it is 3.04 and 2.71, so it has no Abbe number.", "Sunlight (AM1.5G) offers 35.1 mA/cm² above the band gap of 1.34 eV, of which a film 500 nm thick on a mirror, with no reflection at its front, absorbs 30.8. With only the radiative loss of a perfect absorber with that gap, a film's efficiency would be 29.4%.", "Spin–orbit coupling, which is left out, narrows the least direct gap by 0.40 eV, and may move the onsets by as much. A solar cell's efficiency could be far from this one."]}, "run_times": {"this_property": ["HSE06 single point with band energies (8 atoms, 54 k-points, bands at 5 k-points): 19 s on 16 vCPUs (Intel Xeon).", "r²SCAN+rVV10 single point with independent-particle optics (8 atoms, 54 k-points, 112 bands, k·p interpolation between the k-points): 54 s on 4 vCPUs (Intel Xeon).", "r²SCAN+rVV10 single point with independent-particle optics (8 atoms, 54 k-points, 1 k-point for the optics, 35 empty bands): 15 s on 4 vCPUs (AMD EPYC).", "Together these used 9.7 vCPU-minutes."]}}